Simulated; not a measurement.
{"formula": "C2H5N3OS", "space_group": "P2_1/c", "property": "refractive index and optical absorption", "method": {"name": "r²SCAN+rVV10 by independent particles, moved to HSE06's gap, without excitons, local fields, phonons or spin–orbit coupling", "program": "dft", "known_error": "In our tests on three crystals of molecules or rare-gas atoms the refractive index was 6 to 9% too high, partly because their relaxed cells are denser than the measured ones."}, "notes": ["Local fields, which are strong in a molecule or a molecular ion, would lower the index most along its bonds, and can halve the birefringence, though they hardly changed a carbonate's.", "The onsets rest on HSE06's gap, which is too narrow in such crystals, and leave out excitons, which lower a real edge and so take back much of that error, or reverse it. In our two tests, that gap lay 0.3 and 0.4 eV above the measured edge of absorption.", "Coordinates of k are in the reciprocal axes of the conventional cell.", "The remaining notes are on the crystal's structure and ground state.", "In a crystal of molecules, the gap in r²SCAN+rVV10 was typically 35 to 45% narrower than by G₀W₀ in our tests."], "values": {"refractive_index_at_long_wavelengths": 1.76, "electronic_permittivity": 3.09, "refractive_index_at_589_nm": 1.79, "refractive_index_at_589_nm_by_polarisation": {"at 12° from c": 1.72, "along b": 1.79, "at 20° from a": 1.87}, "birefringence_at_long_wavelengths": 0.139, "birefringence_at_589_nm": 0.153, "abbe_number": 29, "onset_of_direct_absorption_at_1_per_μm_eV": 4.97, "onset_above_band_gap_eV": 0.1, "onset_of_direct_absorption_at_10_per_μm_eV": 5.08, "direct_absorption_at_589_nm_per_μm": 0, "efficiency_of_an_ideal_solar_cell_0.5_μm_thick_by_direct_absorption_percent": 0.0}, "structure": {"cell": {"a": 7.206, "b": 7.277, "c": 9.36, "beta": 98.34}, "sites": [["C", "4e", 0.0152, 0.2037, 0.3996], ["C", "4e", 0.4185, 0.7402, 0.7487], ["H", "4e", 0.115, 0.0129, 0.7126], ["H", "4e", 0.1311, 0.514, 0.8113], ["H", "4e", 0.1474, 0.5901, 0.5296], ["H", "4e", 0.382, 0.6317, 0.0502], ["H", "4e", 0.4426, 0.1956, 0.2297], ["O", "4e", 0.3614, 0.6281, 0.8304], ["N", "4e", 0.0084, 0.0483, 0.3258], ["N", "4e", 0.1467, 0.7202, 0.5734], ["N", "4e", 0.3182, 0.7012, 0.1242], ["S", "4e", 0.2225, 0.1916, 0.9617]], "relaxed_in": "r²SCAN+rVV10", "starting_structure": "a measured one from the Crystallography Open Database"}, "ground_state": {"method": "r²SCAN+rVV10", "program": "dft", "energy_above_hull_meV_per_atom": 169, "magnetic_order": "none"}, "notes_on_the_results": {"notes": ["Every transition is moved up by 0.93 eV, which makes the least direct gap 4.91 eV, as in HSE06. The band gap in HSE06 is 4.87 eV, and without phonons nothing is absorbed between the two.", "The transition across r²SCAN+rVV10's least direct gap, at the zone-boundary point k = (0.5, 0, 0), is forbidden or nearly so: its Kane energy 2|p|²/m is under 0.01 eV. The first transition at that point whose mean Kane energy is 1 eV or more lies 0.61 eV higher.", "The polarisations' onsets lie close together: their spread, from where one reaches 1 per μm to where all do, is 0.05 eV.", "Up to 12 eV, the mean ε₂, smoothed by 0.1 eV, has peaks of 2.9 at 5.5 eV, 2.7 at 6.0 eV, 3.6 at 7.1 eV and 3.8 at 10.8 eV."]}, "run_times": {"this_property": ["HSE06 single point with band energies (48 atoms, 12 k-points, bands at 7 k-points): 27 s on 16 vCPUs (AMD EPYC).", "r²SCAN+rVV10 single point with independent-particle optics (48 atoms, 36 k-points, 197 bands, k·p interpolation between the k-points): 29 s on 16 vCPUs (AMD EPYC).", "r²SCAN+rVV10 single point with independent-particle optics (48 atoms, 36 k-points, 1 k-point for the optics, 73 empty bands): 18 s on 16 vCPUs (AMD EPYC).", "Together these used 20 vCPU-minutes."]}}